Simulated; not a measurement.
{"formula": "SiC", "space_group": "P6_3mc", "property": "point defect", "of": {"defect": "Al on Si's site", "site": ["Si", "2b", "1/3", "2/3", 0.2501]}, "method": {"name": "DD-RSH-CAM supercell at one k-point, with the atoms relaxed from where r²SCAN left them after a search in PBEsol, and corrected for its size, with r²SCAN's changes of energy in a larger supercell of 184 atoms", "program": "VASP 6.6.1, with our DFT code for the band gap and the permittivities, and pydefect 0.10.1 for the correction", "known_error": "Four deep acceptors' levels were 0.4 to 1.2 eV deeper than measured; those tests had no larger supercell and no relaxation in the hybrid."}, "notes": ["An element's sites are numbered in the order in which the structure lists them.", "The remaining notes are on the crystal's structure and ground state.", "A crystal with this formula and space group has been made, but this one began from another, predicted structure, and needn't have the same arrangement of atoms.", "The gap in r²SCAN is typically 20 to 30% too narrow, by our tests."], "caution": "Some of these results are doubtful; see the notes after them.", "structure": {"cell": {"a": 3.078, "c": 10.076}, "sites": [["Si", "2a", 0, 0, 0], ["Si", "2b", "1/3", "2/3", 0.2501], ["C", "2a", 0, 0, 0.1874], ["C", "2b", "1/3", "2/3", 0.4381]], "relaxed_in": "r²SCAN", "starting_structure": "a calculated one from the Alexandria database"}, "values": {"stable_charges": null, "transition_levels": null}, "ground_state": {"method": "r²SCAN", "program": "our DFT code", "energy_above_hull_meV_per_atom": 0, "magnetic_order": "none"}, "notes_on_the_results": {"notes": ["Charges from +1 to −1 were calculated, in a supercell of 96 atoms whose images lie 10.1 Å apart. There, at one mean-value k-point, away from Γ, VASP relaxed 16 defect structures with PBEsol, and then, with r²SCAN, the best at each charge that the defect held. A relaxation stops, often at its first step in the second functional, once it is predicted to gain under 4 meV more in the first or 8 meV in the second, and that gain is counted. One that runs out of steps may have up to 50 meV left. The size correction (after Kumagai and Oba) uses a static permittivity of 9.8 to 10.4 by axis. Each of two sites of Si had its own search through the charges. The numbers here are for the site Si2, on which the defect costs least in r²SCAN, to within 0.05 eV, at a charge of −1.", "VASP then relaxed the perfect cell and two of the defect's structures in DD-RSH-CAM, on the same lattice. The perfect cell's atoms hardly moved. The valence-band top is the perfect cell's highest level, moved by r²SCAN's step from its k-point to the true top, and the gap of 3.4 eV is DD-RSH-CAM's by our DFT code. DD-RSH-CAM's share of exact exchange falls from 100% at short range to 15% at long range, which is the inverse of the crystal's electronic permittivity, and is half way between at 0.3 Å.", "With r²SCAN, VASP also relaxed the states that are stable or nearly so in a larger supercell, of 184 atoms whose images lie 13.0 Å apart, and corrected them likewise. That changed their energies by −0.24 eV at 0 and −0.01 eV at −1. DD-RSH-CAM wasn't run in that cell, and its energies at those charges are given the same changes.", "Its levels in DD-RSH-CAM aren't settled, since at a charge of 0 a carrier has a wide orbital, which in so small a cell gains up to 0.3 eV too much by exchange with itself.", "Counting from the valence-band top, the study from r²SCAN's energies, in HSE06's gap of 3.1 eV, has (0/−1) at 0.24 eV. That puts (0/−1) 2.90 eV below HSE06's conduction-band bottom. That study's energy at a charge of 0 isn't plain r²SCAN's, whose self-interaction tends to spread a carrier. The trapped hole's energy is taken from its orbital, as calculated in the same structure without that carrier.", "These further numbers aren't settled. By DD-RSH-CAM's own states, at 0 and −1, (0/−1) lies 0.69 eV above the valence-band top. The energy of so spread a hole depends on the cell. At its one k-point, the perfect crystal's highest filled level lies 0.13 eV below the valence-band top, and the hole gains up to 0.27 eV by exchange with itself.", "The remaining notes are on the crystal's structure and ground state.", "Another structure of this formula is level with the crystal within the error of its estimate. The estimate rests on a stored DFT result in VASP's r²SCAN, shifted by a fit to the scale of our DFT code's r²SCAN. Only the shift depends on a structure that a learned potential relaxed."]}, "run_times": {"this_property": ["Our DFT code, r²SCAN DFPT permittivity and Born charges with their ground state (8 atoms, 192 k-points, 192-point k-mesh for the density and further k-points of its own for the field's response): 10 s on 4 vCPUs (AMD EPYC).", "Our DFT code, RPA@r²SCAN dielectric matrix at one q-point with its ground state (8 atoms, 9 k-points, 742 empty bands, 150 eV screening cutoff): 9 s on 4 vCPUs (AMD EPYC).", "Our DFT code, DD-RSH-CAM single point (8 atoms, 192 k-points): 10 s on 16 vCPUs (AMD EPYC).", "Our DFT code, DD-RSH-CAM's screened stand-in single point with band energies (8 atoms, 192 k-points, bands at 2 k-points): 21 s on 16 vCPUs (AMD EPYC).", "Our DFT code, r²SCAN single point (8 atoms, 192 k-points): 10 s on 4 vCPUs (Intel Xeon).", "Our DFT code, HSE06 single point with band energies (8 atoms, 192 k-points, bands at 2 k-points): 10 s on 16 vCPUs (Intel Xeon).", "Our DFT code, r²SCAN single point with band energies (8 atoms, 300 k-points, bands at 4 k-points): 7 s on 4 vCPUs (Intel Xeon).", "Our DFT code, r²SCAN DFPT Γ-point phonons, permittivity and Born charges with their ground state (8 atoms, 192 k-points, 192-point k-mesh for the density and further k-points of its own for the field's response): 13 s on 16 vCPUs (Intel Xeon).", "pydefect, finite-size charge corrections, 23 runs: 2 to 4 s each on 4 vCPUs, summing to 67 s.", "Its runs, timed or not, include those on the perfect crystal, and the semilocal search for the defect's structures."]}}